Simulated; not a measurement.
{"step": "NH3* → NH2* + H*", "face": "Mo(321)", "about": "Part of a network of reactions for the thermal atomic layer deposition of Mo on itself. The slab was cut from the crystal at rev-vdW-DF2's lattice (a = 3.149 Å), and is 8.2 Å thick, with its lowest 45% of atoms held. It has narrow (110) terraces, between close-packed steps. In rev-vdW-DF2's tests of this slab with Cl, CO and an adatom, a finer k-mesh than the energies' moved an energy of adsorption by up to 0.02 eV (0.9%), a wider cell (where the site was the same) by 0.010 eV (0.5%), and more held layers by 0.007 eV (0.4%), where the percentages are of those energies' mean size.", "method": "Plane-wave PAW DFT in our DFT code. rev-vdW-DF2 made the structures and vibrations, from starts that learned potentials proposed, and r²SCAN+rVV10, optB88-vdW and RPBE are single points on those structures. optB88-vdW is close kin to rev-vdW-DF2, so their agreement shows little, and RPBE has no dispersion, so it binds large fragments too weakly. A star marks what is adsorbed. Each fragment is alone in its cell on a clean face, where a film that grows is crowded and rough. Energies are electronic, with no zero-point energy unless they say so. The slab is Mo66, with its lowest 30 atoms held, in a cell of 1.11 nm² by 25 Å, with a dipole correction. Its k-mesh is 2×2 shifted for structures and 3×3 for energies, which are extrapolated from a Gaussian smearing of 0.2 eV. Each energy had a search for lower electronic states. rev-vdW-DF2's also tested for a magnet, and the other methods have spin only where it found one. Wavenumbers are with the slab held still, so by the reduced mass the stretch of a bond to one of its atoms is too low, by up to about half where that atom is much the lighter. Reactants and products are each at their lowest found, and apart, from runs that aren't among those timed here. Free molecules and solids were relaxed in rev-vdW-DF2 too, in cells and meshes of their own, and each method has one cutoff for them and the slab. Atoms count as bonded within 1.22 times the sum of their covalent radii plus 0.1 Å, and hollows of different stacking aren't told apart.", "search": "The learned potential PET-MAD began 18 scans and 40 guesses with the bonds half made, and refined the lowest, which it also tried at 24 other places. Another learned potential climbed from 32 copies of the lowest tops. DFT tried 4 of the lowest paths, and a lower one may exist. Moves between sites and conformers are taken to be faster than the step. One calculator jumped between all these structures, which is the likely cause of any warning on its trajectory's energy.", "known_errors": ["Against 15 barriers of small molecules on Ru, Rh, Ir and NiAl, derived from measurements (three are those of functionals that match molecular beams, one of them RPBE), the mean absolute error was 0.41 eV (46% of the mean size) in rev-vdW-DF2, 0.50 (55%) in r²SCAN+rVV10, 0.35 (39%) in optB88-vdW and 0.16 (18%) in RPBE. On average rev-vdW-DF2 put the 7 from the gas 0.56 eV (77%) too low, the 5 splittings on the surface 0.29 eV (31%) too low and the 3 recombinations 0.28 eV (22%) too high. In rev-vdW-DF2, 29 differences between them of over 0.2 eV (0.87 on average) were 58% off, and 86% had the right sign. So rev-vdW-DF2 missed our pass mark (0.2 eV and 25%, with differences under 50% off and 85% right in sign). RPBE met it. Trends between faces are barely tested. No measured case had a halogen, a precursor or a large ligand, or was on Mo or a silicide.", "A random 162 steps were searched again on PET-MAD alone, about three times as hard and from another seed. In rev-vdW-DF2 its top was over 0.1 eV lower (about 14% of a typical barrier) in 24, and that much higher in 11. Only 10 of the lower ones were converged saddles that lead to the products, and those were at most 0.5 eV lower.", "As a test of the program alone, VASP made r²SCAN+rVV10 single points on the same structures for 1099 steps of smaller fragments without spin. Its barriers differed from our DFT code's by a mean 0.004 eV (0.6% of their mean size), and by at most 0.03."], "outcome": "The top is a saddle that was converged on DFT's forces, with a negative curvature along its mode. DFT relaxations from its two sides gave the structures before and after it. Those could stop at 0.05 eV/Å, so either may be a shelf and no true minimum.", "top_above_the_reactants_eV": {"rev-vdW-DF2": 0.65, "r²SCAN+rVV10": 0.62, "optB88-vdW": 0.68, "RPBE": 0.74, "range": "0.12 eV, 18% of their mean size (0.06 eV without RPBE)"}, "top_above_the_free_molecule_eV": {"rev-vdW-DF2": -0.54, "r²SCAN+rVV10": -0.67, "optB88-vdW": -0.51, "RPBE": -0.02, "range": "0.65 eV, 149% of their mean size (0.16 eV without RPBE)", "signs": "too near zero to tell"}, "reaction_energy_eV": {"rev-vdW-DF2": -1.3, "r²SCAN+rVV10": -1.47, "optB88-vdW": -1.31, "RPBE": -1.24, "range": "0.23 eV, 17% of their mean size (0.17 eV without RPBE)", "signs": "agree"}, "rates": {"about": "By transition-state theory, at kT/h over the highest in free energy of the top and the two sides, with no tunnelling, diffusion or count of equivalent paths. Where two fragments meet, a constant is per site, and is to be multiplied by both coverages. The adsorbate's atoms vibrate harmonically on a rigid slab, with imaginary modes and those under 50 cm⁻¹ raised to that, which understates the entropy of what is loosely bound.", "°C": [200, 300, 400], "forward": {"rev-vdW-DF2_zero_point_change_to_the_top_eV": -0.16, "rev-vdW-DF2_prefactor_over_the_top_at_300_°C_per_s": "9.4e+11", "log10_rate_constant_per_s": {"rev-vdW-DF2": [6.8, 7.7, 8.4], "r²SCAN+rVV10": [7.0, 7.9, 8.5], "optB88-vdW": [6.4, 7.4, 8.1], "RPBE": [5.8, 6.9, 7.6], "range": [1.2, 1.0, 0.9], "range_without_RPBE": [0.6, 0.5, 0.4]}}, "backward": {"rev-vdW-DF2_zero_point_change_to_the_top_eV": -0.02, "rev-vdW-DF2_prefactor_over_the_top_at_300_°C_per_s": "1.2e+13", "log10_rate_constant_per_s": {"rev-vdW-DF2": [-7.5, -3.9, -1.3], "r²SCAN+rVV10": [-9.0, -5.1, -2.4], "optB88-vdW": [-8.0, -4.3, -1.7], "RPBE": [-7.8, -4.1, -1.6], "range": [1.5, 1.2, 1.1], "range_without_RPBE": [1.5, 1.2, 1.1]}}, "from_the_gas": {"about": "Of an ideal gas that is trapped at every collision, and then either leaves or takes this step, on 15 sites a nm².", "collisions_per_site_and_s_at_10_Pa": [20000.0, 18000.0, 16000.0], "log10_chance_per_collision": {"rev-vdW-DF2": [0.0, 0.0, 0.0], "r²SCAN+rVV10": [0.0, 0.0, 0.0], "optB88-vdW": [0.0, 0.0, 0.0], "RPBE": [-2.2, -2.3, -2.3], "range": [2.2, 2.3, 2.3], "range_without_RPBE": [0.0, 0.0, 0.0]}}}, "in_rev-vdW-DF2": {"apart": {"NH3*": "N to 1 Mo", "H*": "H to 2 Mo", "NH2*": "N to 2 Mo"}, "along_the_path": {"before": {"eV_against_the_top_on_the_structures_mesh": -0.62, "parting_N1–H3_Å": 1.03, "bonded": "N to 1 Mo"}, "top": {"eV_against_the_top_on_the_structures_mesh": 0.0, "parting_N1–H3_Å": 1.37, "bonded": "N to 2 Mo; H to 1 Mo"}, "after": {"eV_against_the_top_on_the_structures_mesh": -1.94, "parting_N1–H3_Å": 2.83, "bonded": "N to 2 Mo; H to 2 Mo"}}, "at_the_top": {"bonds_to_the_slab_Å": {"N1–Mo(s)": [2.25, 2.28], "H3–Mo(s)": [1.86]}, "own_bonds_Å": {"N1–H2": 1.03, "N1–H4": 1.03}, "bader_charge_e": -0.28, "bader_charges_e": {"N1": -1.09, "H2": 0.39, "H3": 0.04, "H4": 0.38}, "work_function_eV": {"clean": 4.45, "with_it": 3.92}, "d_band_centre_of_the_bonded_atoms_when_clean_eV": -0.15, "largest_move_of_a_slab_atom_Å": 0.12, "wavenumbers_cm-1": "1254i 97 233 399 434 559 913 1065 1469 1550 3321 3408", "structure_Å": "N1 0.00 0.00 1.84; H2 0.55 0.77 2.24; H3 0.97 -0.96 1.87; H4 -0.59 -0.40 2.57; Mo(s) -1.20 0.78 0.10; Mo(s) 0.77 -1.15 0.02"}}, "notes": ["No barrier was sought between the gas and its adsorbed state."], "run_times": ["a search for a fragment's poses with the learned potential PET-MAD (70 atoms): 137 s on 16 vCPUs (AMD EPYC).", "a search for a step's saddles with the learned potential PET-MAD (70 atoms): 1,187 s on 16 vCPUs (AMD EPYC).", "rev-vdW-DF2 search for a saddle and its ends in our DFT code, with the learned potential PET-MAD choosing the steps, 2 runs (70 atoms): 779 to 1,427 s each on 16 vCPUs (AMD EPYC).", "rev-vdW-DF2 relaxation of a slab in our DFT code (66 atoms): 29 s on 16 vCPUs (AMD EPYC).", "rev-vdW-DF2 single point on a slab in our DFT code, with a search for lower electronic states, 3 runs (66 to 70 atoms): 16 to 372 s each on 16 vCPUs (AMD EPYC).", "r²SCAN+rVV10 single point on a slab in our DFT code, with a search for lower electronic states, 2 runs (66 to 70 atoms): 117 to 178 s each on 16 vCPUs (AMD EPYC).", "optB88-vdW single point on a slab in our DFT code, with a search for lower electronic states, 2 runs (66 to 70 atoms): 36 to 95 s each on 16 vCPUs (AMD EPYC).", "RPBE single point on a slab in our DFT code, with a search for lower electronic states, 2 runs (66 to 70 atoms): 34 to 82 s each on 16 vCPUs (AMD EPYC).", "searches for saddles and their ends with a learned potential, and not DFT (70 atoms): 10 s on one shared H100.", "rev-vdW-DF2 force constants of an adsorbate by finite differences in our DFT code (70 atoms): 480 s on 16 vCPUs (AMD EPYC)."]}